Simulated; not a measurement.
{"formula": "C8H6N2S3", "space_group": "P2_1/c", "property": "electric field gradients and quadrupole couplings", "method": {"name": "r²SCAN+rVV10", "program": "dft", "known_error": "In our tests on 74 crystals, 83 quadrupole couplings of various elements lay typically 10% from the measured ones, and within 25% four times in five, though small ones can be far off."}, "notes": ["The gradients are for atoms at rest. Vzz is the tensor's principal value of largest size. A coupling is the size of eQVzz/h, for the isotope's tabulated quadrupole moment Q (Stone, IAEA, INDC(NDS)-0833, 2021). A site's number counts its element's sites in the structure's order.", "Our tests had no ²H, and no ¹⁴N in a molecule. Where water or a CH₃, NH₃ or NH₄ group turns, a measured coupling is an average, and can be far smaller."], "caution": "Some of these results are doubtful; see the notes after them.", "structure": {"cell": {"a": 3.843, "b": 17.045, "c": 13.62, "beta": 97.37}, "sites": [["C", "4e", 0.0399, 0.1988, 0.3649], ["C", "4e", 0.1774, 0.6744, 0.5272], ["C", "4e", 0.2669, 0.6863, 0.7121], ["C", "4e", 0.3055, 0.6454, 0.623], ["C", "4e", 0.3964, 0.6555, 0.8036], ["C", "4e", 0.3907, 0.0415, 0.7775], ["C", "4e", 0.4314, 0.0827, 0.6892], ["C", "4e", 0.4817, 0.5724, 0.6327], ["H", "4e", 0.0959, 0.715, 0.2808], ["H", "4e", 0.1804, -0.0009, 0.5994], ["H", "4e", 0.2549, 0.5143, 0.2726], ["H", "4e", 0.3295, 0.0781, 0.5357], ["H", "4e", 0.3619, 0.6879, 0.8701], ["H", "4e", 0.5159, 0.5407, 0.5658], ["N", "4e", 0.0999, 0.7413, 0.2126], ["N", "4e", 0.3049, 0.0515, 0.6011], ["S", "4e", 0.0326, 0.2347, 0.4835], ["S", "4e", 0.2027, 0.6316, 0.4186], ["S", "4e", 0.2311, 0.1116, 0.3554]], "relaxed_in": "r²SCAN+rVV10", "starting_structure": "a measured one from the Crystallography Open Database"}, "values": {"sites": {"C1": {"Vzz_1e21_V_per_m2": 2.33, "asymmetry": 0.67}, "C2": {"Vzz_1e21_V_per_m2": -2.64, "asymmetry": 0.96}, "C3": {"Vzz_1e21_V_per_m2": -3.11, "asymmetry": 0.22}, "C4": {"Vzz_1e21_V_per_m2": -0.92, "asymmetry": 0.82}, "C5": {"Vzz_1e21_V_per_m2": 0.9, "asymmetry": 0.12}, "C6": {"Vzz_1e21_V_per_m2": 2.19, "asymmetry": 0.52}, "C7": {"Vzz_1e21_V_per_m2": 3.3, "asymmetry": 0.86}, "C8": {"Vzz_1e21_V_per_m2": 3.55, "asymmetry": 0.31}, "H1": {"Vzz_1e21_V_per_m2": 2.77, "asymmetry": 0.2, "isotope": "2H", "quadrupole_coupling_size_MHz": 0.191, "highest_NQR_line_MHz": 0.153}, "H2": {"Vzz_1e21_V_per_m2": 3.54, "asymmetry": 0.19, "isotope": "2H", "quadrupole_coupling_size_MHz": 0.245, "highest_NQR_line_MHz": 0.195}, "H3": {"Vzz_1e21_V_per_m2": 2.82, "asymmetry": 0.09, "isotope": "2H", "quadrupole_coupling_size_MHz": 0.195, "highest_NQR_line_MHz": 0.151}, "H4": {"Vzz_1e21_V_per_m2": 3.38, "asymmetry": 0.18, "isotope": "2H", "quadrupole_coupling_size_MHz": 0.234, "highest_NQR_line_MHz": 0.186}, "H5": {"Vzz_1e21_V_per_m2": 2.85, "asymmetry": 0.12, "isotope": "2H", "quadrupole_coupling_size_MHz": 0.197, "highest_NQR_line_MHz": 0.154}, "H6": {"Vzz_1e21_V_per_m2": 2.85, "asymmetry": 0.04, "isotope": "2H", "quadrupole_coupling_size_MHz": 0.197, "highest_NQR_line_MHz": 0.15}, "N1": {"Vzz_1e21_V_per_m2": -5.61, "asymmetry": 0.48, "Vzz_axis": "at 89° to the line to its nearest atom, an H", "isotope": "14N", "quadrupole_coupling_size_MHz": 2.77, "highest_NQR_line_MHz": 2.41}, "N2": {"Vzz_1e21_V_per_m2": -7.76, "asymmetry": 0.22, "Vzz_axis": "at 90° to the line to its nearest atom, an H", "isotope": "14N", "quadrupole_coupling_size_MHz": 3.83, "highest_NQR_line_MHz": 3.09}, "S1": {"Vzz_1e21_V_per_m2": 19.0, "asymmetry": 0.66, "isotope": "33S", "quadrupole_coupling_size_MHz": 31.8, "highest_NQR_line_MHz": 17.0}, "S2": {"Vzz_1e21_V_per_m2": -18.6, "asymmetry": 0.78, "isotope": "33S", "quadrupole_coupling_size_MHz": 31.3, "highest_NQR_line_MHz": 17.2}, "S3": {"Vzz_1e21_V_per_m2": 19.3, "asymmetry": 0.77, "isotope": "33S", "quadrupole_coupling_size_MHz": 32.5, "highest_NQR_line_MHz": 17.8}}}, "ground_state": {"method": "r²SCAN+rVV10", "program": "dft", "energy_above_hull_meV_per_atom": 181, "magnetic_order": "none"}, "notes_on_the_results": {"notes": ["By Löwdin's projections, N1's p orbital along the axis of Vzz holds 1.50 electrons, and the two across it 1.24 each on average; N2's p orbital along the axis of Vzz holds 1.67 electrons, and the two across it 1.28 each on average. These counts move charge from anions to cations, so they compare only between sites with like neighbours, and to about 0.03 electron. In our tests such counts followed large changes of a gradient, but not always those of about 10%.", "Where the asymmetry is near 1, Vzz's sign and axis say little.", "The remaining notes are on the crystal's structure and ground state.", "In our tests on crystals of molecules, so narrow a gap in r²SCAN+rVV10 was typically 25 to 40% narrower than HSE06's, which may itself be too narrow."]}, "run_times": {"this_property": ["r²SCAN+rVV10 single point with electric field gradients (76 atoms, 60 k-points): 39 s on 16 vCPUs (Intel Xeon).", "r²SCAN+rVV10 single point (76 atoms, 60 k-points): 62 s on 16 vCPUs (Intel Xeon).", "Together these used 27 vCPU-minutes."]}}